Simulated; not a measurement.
{"formula": "LaCrS3", "space_group": "Pnma", "property": "relaxed structure and formation energy", "method": {"name": "r²SCAN", "program": "dft", "known_error": "On compounds other than oxides and halides in our tests, it missed measured formation enthalpies by 0.06 eV per atom and volumes by 1.6% on average."}, "notes": ["A learned potential took the relaxation's first steps, and DFT finished it. No distortion of lower symmetry was looked for, except any that an order of spins or orbitals brings, so the crystal may be unstable against one.", "The hull is built from a list of measured and predicted phases of these elements, in the same method. Most of those were relaxed by a learned potential and then loosely by DFT, which in a few left the potential's cell as it was.", "In our tests the cohesive energies of 22 transition metals missed by 0.4 eV per atom on average, and a compound carries its elements' errors in proportion.", "A label such as S1 counts that element's sites, in the structure's order.", "Our list of phases has no other structure of this formula, so none was compared.", "r²SCAN can choose the wrong magnetic order, or give one to a crystal that really has none."], "caution": "Some of these results are doubtful; see the notes after them.", "values": {"formation_energy_eV_per_atom": -1.802, "energy_above_hull_meV_per_atom": 0, "cohesive_energy_eV_per_atom": 5.06, "band_gap_eV": 0.69, "gap_is_direct": true, "least_direct_gap_eV": 0.69, "density_g_per_cm3": 4.81, "volume_Å3_per_atom": 19.83, "magnetic_order": "antiferromagnetic", "kind_of_order_is_decided_in_this_method": true, "net_moment_μB_per_formula_unit": 0.0, "dimensions_of_bonding": 3, "is_polar": false, "nearest_neighbours_Å": {"Cr–S": 2.38, "La–S": 2.98}, "neighbours": {"La": "9 S at 2.98 to 3.21 Å, 1 Cr at 3.58 Å and 2 La at 3.82 Å", "Cr": "6 S at 2.38 to 2.49 Å [CrS₆ octahedron, angles 79 to 103°]", "S1": "1 Cr at 2.39 Å and 4 La at 2.99 Å", "S2": "2 Cr at 2.49 Å (100° apart) and 3 La (2 at 2.98 and 1 at 3.06 Å)", "S3": "3 Cr (1 at 2.38 and 2 at 2.44 Å) and 2 La at 3.05 and 3.21 Å"}, "shortest_distances_of_other_pairs_Å": {"Cr–Cr": 3.38}, "lowest_mixture_of_other_formulas": [{"formula": "Cr2S3", "space_group": "R-3", "share_of_atoms": 0.5, "formation_energy_eV_per_atom": -1.044, "structure_is_from": "the Materials Project"}, {"formula": "La2S3", "space_group": "Pnma", "share_of_atoms": 0.5, "formation_energy_eV_per_atom": -2.517, "structure_is_from": "the Materials Project"}], "energy_above_that_mixture_meV_per_atom": -21}, "measured": ["Measured on LaCrS3 (triclinic): density 4.24 g/cm³ (single crystal, X-ray density)."], "structure": {"cell": {"a": 7.838, "b": 3.817, "c": 13.259}, "sites": [["La", "4c", 0.0881, 0.25, 0.1705], ["Cr", "4c", 0.3454, 0.25, 0.9475], ["S", "4c", 0.198, 0.25, 0.7896], ["S", "4c", 0.3337, 0.25, 0.5043], ["S", "4c", 0.4833, 0.25, 0.1076]], "relaxed_in": "r²SCAN", "before_relaxation": {"source": "a calculated one from the Materials Project", "space_group": "Pnma", "cell": {"a": 7.903, "b": 3.817, "c": 13.176}, "sites": [["La", "4c", 0.087, 0.25, 0.1716], ["Cr", "4c", 0.3398, 0.25, 0.9474], ["S", "4c", 0.1965, 0.25, 0.7879], ["S", "4c", 0.3359, 0.25, 0.5056], ["S", "4c", 0.4873, 0.25, 0.105]]}}, "notes_on_the_results": {"notes": ["The formation energy is relative to double hcp La, antiferromagnetic bcc Cr and orthorhombic S₈.", "The relaxed crystal is itself among the listed phases, one from the Materials Project, and the Materials Project or the COD lists a sample in its space group.", "The band gap is direct, at Γ.", "Without a U, the gap in r²SCAN of a compound with moments on an open d shell can be several times too narrow."]}, "run_times": {"relaxation_and_ground_state": ["r²SCAN single point, 5 runs (20 atoms): from 10 s (48 k-points, light settings) to 36 s (48 k-points, spin-polarised, light settings) on 4 vCPUs (AMD EPYC), summing to 2.5 min.", "r²SCAN single point, 14 runs (spin-polarised): from 16 s (20 atoms, 48 k-points, light settings) to 94 s (80 atoms, 16 k-points, light settings) on 16 vCPUs, summing to 8.8 min.", "r²SCAN relaxation, 3 runs (20 atoms, spin-polarised, 6 steps): from 70 s (60 k-points) to 2.0 min (48 k-points) on 16 vCPUs (AMD EPYC), summing to 4.3 min.", "r²SCAN single point with band energies, 2 runs (20 atoms, 120 k-points, spin-polarised): 46 s (bands at 4 k-points) and 82 s (bands at 90 k-points) on 16 vCPUs (AMD EPYC).", "Together these used 4.3 vCPU-hours."]}}